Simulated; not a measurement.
{"formula": "K2ZrGe2O7", "space_group": "C2/c", "property": "relaxed structure and formation energy", "method": {"name": "r²SCAN", "program": "dft", "known_error": "On oxides and halides in our tests, it missed measured formation enthalpies by 0.07 eV per atom and volumes by 1% on average. Its competing phases and elements may have used any of our builds. Put on one zero, their energies agreed within 0.13 meV per atom in nine of ten, but about one magnetic run in fifty ended in another state."}, "notes": ["A learned potential took the relaxation's first steps, and DFT finished it. No distortion of lower symmetry was looked for, except any that an order of spins or orbitals brings, so the crystal may be unstable against one.", "The hull is built from a list of measured and predicted phases of these elements, in the same method. Most of those were relaxed by a learned potential and then loosely by DFT, which in a few left the potential's cell as it was.", "In our tests the cohesive energies of 22 transition metals missed by 0.4 eV per atom on average, and a compound carries its elements' errors in proportion.", "A label such as O1 counts that element's sites, in the structure's order.", "The formation energy is relative to bcc K, ω-Zr (lower in r²SCAN than its usual form), diamond Ge and O₂ molecules.", "Our list of phases has no other structure of this formula, so none was compared.", "The gap in r²SCAN is typically 20 to 30% too narrow, by our tests."], "structure": {"cell": {"a": 9.992, "b": 5.56, "c": 12.964, "beta": 105.21}, "sites": [["K", "8f", 0.1502, 0.2088, 0.6795], ["Zr", "4c", 0.25, 0.25, 0], ["Ge", "8f", 0.0363, 0.2811, 0.3781], ["O", "4e", 0, 0.1391, 0.25], ["O", "8f", 0.1221, 0.4488, 0.8716], ["O", "8f", 0.1268, 0.3404, 0.1022], ["O", "8f", 0.1319, 0.0599, 0.4587]], "relaxed_in": "r²SCAN", "before_relaxation": {"source": "a measured one from the Crystallography Open Database", "space_group": "C2/c", "cell": {"a": 9.962, "b": 5.558, "c": 12.955, "beta": 105.17}, "sites": [["K", "8f", 0.1502, 0.211, 0.6802], ["Zr", "4c", 0.25, 0.25, 0], ["Ge", "8f", 0.036, 0.2807, 0.3782], ["O", "4e", 0, 0.142, 0.25], ["O", "8f", 0.1191, 0.447, 0.8736], ["O", "8f", 0.1275, 0.336, 0.1028], ["O", "8f", 0.1291, 0.05, 0.4564]]}}, "values": {"formation_energy_eV_per_atom": -2.426, "energy_above_hull_meV_per_atom": 0, "cohesive_energy_eV_per_atom": 5.35, "band_gap_eV": 4.82, "gap_is_direct": false, "least_direct_gap_eV": 4.85, "density_g_per_cm3": 4.08, "volume_Å3_per_atom": 14.48, "magnetic_order": "none", "dimensions_of_bonding": 3, "is_polar": false, "nearest_neighbours_Å": {"Ge–O": 1.73, "Zr–O": 2.08, "K–O": 2.69}, "neighbours": {"K": "9 O at 2.69 to 3.28 Å and 3 Ge (1 at 3.27, 1 at 3.37 and 1 at 3.41 Å) [2 more O at 3.41 to 3.48 Å]", "Zr": "6 O (2 at 2.08, 2 at 2.09 and 2 at 2.12 Å) [ZrO₆ octahedron]", "Ge": "4 O at 1.73 to 1.79 Å [GeO₄ tetrahedron, angles 101 to 116°]", "O1": "2 Ge at 1.79 Å (128° apart) and 2 K at 2.75 Å", "O2": "1 Ge at 1.74 Å, 1 Zr at 2.12 Å (Ge–O–Zr 128°) and 3 K (1 at 2.90, 1 at 2.91 and 1 at 2.94 Å)", "O3": "1 Ge at 1.75 Å, 1 Zr at 2.09 Å (Ge–O–Zr 141°) and 3 K (1 at 2.69, 1 at 3.12 and 1 at 3.20 Å)", "O4": "1 Ge at 1.73 Å, 1 Zr at 2.08 Å (Ge–O–Zr 159°) and 2 K at 2.94 and 3.28 Å"}, "shortest_distances_of_other_pairs_Å": {"Ge–Ge": 3.21, "Zr–Ge": 3.48, "K–K": 3.62, "K–Zr": 3.76}, "lowest_mixture_of_other_formulas": [{"formula": "K2Ge4O9", "space_group": "P-3c1", "share_of_atoms": 0.417, "formation_energy_eV_per_atom": -1.929}, {"formula": "K2GeO3", "space_group": "Cmce", "share_of_atoms": 0.333, "formation_energy_eV_per_atom": -1.932, "structure_is_by_analogy": true}, {"formula": "ZrO2", "space_group": "P2_1/c", "share_of_atoms": 0.25, "formation_energy_eV_per_atom": -3.742, "structure_is_from": "the Materials Project"}], "energy_above_that_mixture_meV_per_atom": -43}, "measured": ["Measured at an unlisted temperature: a = 9.962 Å, b = 5.558 Å, c = 12.955 Å and β = 105.17° (Pertierra et al., Journal of Solid State Chemistry 148, 41, 1999; COD 1521748). The relaxed volume is 0.4% larger. In the measured cell, the relaxed fractional coordinates put every atom within 0.07 Å of its measured place.", "Measured: volume 14.42 Å³/atom (diffraction)."], "notes_on_the_results": {"notes": ["Through its 6 O, Zr shares corners with 6 Ge. Through its 4 O, Ge shares corners with 3 Zr and 1 Ge (Ge–O–Ge 128°). That count leaves out K.", "The relaxed crystal is itself among the listed phases, one from the Materials Project, and the Materials Project or the COD lists a sample in its space group.", "No moments survive from a start with parallel spins.", "The band gap is indirect, from a point near k = (0, 0.13, 0) to Γ. At their nearest, the two edges' k-points lie 0.15 Å⁻¹ apart. The least direct gap lies at Γ. Here k is in the reciprocal axes of the conventional cell."]}, "run_times": {"relaxation_and_ground_state": ["r²SCAN single point, 2 runs (24 atoms): 16 s (32 k-points, spin-polarised) and 29 s (120 k-points) on 4 vCPUs.", "r²SCAN relaxation (24 atoms, 32 k-points, 5 steps): 33 s on 16 vCPUs (Intel Xeon).", "r²SCAN single point with band energies, 3 runs (24 atoms, 32 k-points): from 12 s (bands at 15 k-points) to 44 s (bands at 73 k-points) on 4 vCPUs, summing to 74 s.", "Together these used 17 vCPU-minutes."]}}